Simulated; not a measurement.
{"formula": "Ni2SiO4", "space_group": "Fd-3m", "property": "core-level shift in X-ray photoemission", "of": {"line": "O 1s", "reference": "IrO₂, in space group 136"}, "method": {"name": "r²SCAN without a U or spin–orbit coupling, with a core electron taken out of one atom in a supercell of 112 atoms, and the valence electrons relaxed (ΔSCF). Our own script subtracts the reference crystal's result", "program": "VASP 6.6.1, with our DFT code and pydefect 0.10.1 for a charged supercell's images", "known_error": "Our only tests on magnets were ten lines of Fe, Co, Ni, NiO, Co₃Sn₂S₂, CuBi₂O₄ and VN (to which r²SCAN gives moments), of which divalent Cu's lay 1.5 eV below the measured one, and the others from 0.7 below to 0.4 above, while in ionic oxides without moments most lines were about 1 eV too high."}, "notes": ["The spins were started in the crystal's antiferromagnetic order, but without its U. The reference, IrO₂, is calculated with no moments allowed, so any shift includes what the moments themselves do.", "The hole leaves the supercell charged. The screening part includes a correction of +0.49 eV for its periodic images, with the electrons' permittivity of 4.2 that our DFT code gives in PBEsol+U.", "Counted from the valence band's top, as the known error's measurements of such crystals are too, a shift tells as much of that top as of the atom's charge. Counted from the Fermi level, as most spectra are, the line would lie higher by up to that top's real distance from the conduction band. The top is r²SCAN's, whose error differs between kinds of state, so a small shift between two crystals with unlike tops may be the functional's.", "A positive shift is a higher binding energy than the reference's. The initial-state part is from the level's depth in the ground state, and the screening part is positive where the hole is screened less well than in the reference. Satellites, vibrations and surfaces are left out.", "The level's depth is from the crystal's own cell, and the screening part from two runs of the supercell with the same settings, with the hole and without. There the hole's atom is a species of its own, and the others may have softer PAW files.", "The reference was calculated at its measured structure.", "The remaining notes are on the crystal's structure and ground state.", "The measured crystal that matches it was made under high pressure, and may be only metastable at normal pressure.", "In our tests on oxides of divalent Mn or Ni, the gap in r²SCAN with a U was mostly too narrow, by up to 1.8 eV.", "r²SCAN+U can choose the wrong magnetic order, or give one to a crystal that really has none."], "values": {"binding_energy_from_the_valence_band_top_eV": 529.83, "binding_energy_shift_eV": -0.17, "initial_state_part_eV": -2.1, "screening_part_eV": 1.93, "counted_from": "the valence band's top", "reference_counted_from": "the Fermi level"}, "structure": {"origin_choice": 2, "cell": {"a": 8.057}, "sites": [["Ni", "16c", 0, 0, 0], ["Si", "8b", 0.375, 0.375, 0.375], ["O", "32e", 0.2563, 0.2563, 0.2563]], "relaxed_in": "r²SCAN+U (U = 2.4 eV on Ni)", "starting_structure": "a measured one from the Crystallography Open Database"}, "ground_state": {"method": "r²SCAN+U", "program": "our DFT code", "energy_above_hull_meV_per_atom": 0, "magnetic_order": "antiferromagnetic"}, "run_times": {"this_property": ["Our DFT code, PBEsol+U DFPT permittivity and Born charges with their ground state (28 atoms, 72 k-points, spin-polarised): 4.4 min on 16 vCPUs (AMD EPYC).", "pydefect, image-charge correction: 1 s on 4 vCPUs (Intel Xeon).", "Its runs, timed or not, include those on its reference."]}}